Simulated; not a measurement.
{"formula": "CaGa2O4", "space_group": "Pna2_1", "property": "lattice thermal conductivity", "of": {"temperature_K": 600}, "method": {"name": "the phonons' Boltzmann equation with three-phonon, four-phonon and isotope scattering, and wave-like tunnelling between branches, on forces from r²SCAN", "program": "The DFT code, phono3py 4.13 and FourPhonon 1.3, with our own scripts for the force constants", "known_error": "In our test of r²SCAN near 300 K on 7 crystals with such strongly damped phonons, it was typically a factor of 1.4 from the measured value, and mostly too low."}, "notes": ["The conductivity is a mean over directions, for the perfect lattice as it is at 0 K, whether or not that survives to this temperature.", "The force constants were fitted to the forces in 70 randomly displaced supercells, with Born charges found by perturbation theory with r²SCAN.", "The strongest bonds set the cubic forces' share, which says little of a loosely held atom.", "The carriers' medians are weighted by the heat that each mode carries, and that of the free path needn't be the product of the other two. These medians follow whichever modes still carry the heat, so more scattering can raise them.", "Branches are counted from the lowest at each wavevector.", "The phonons' mesh has 75 wavevectors, and a listed mode's share of the heat is that of all its equivalent wavevectors together. The modes nearest Γ also stand for the longer waves that the mesh misses, so their shares, and those of the lowest frequencies, depend on the mesh. The four-phonon rates are sampled at random, so the lifetime and share of a mode that is scattered mostly that way can be far off.", "Tunnelling between branches is in the conductivity, and is left out of the shares of the heat and of the medians.", "An element's sites are numbered in the order in which the structure lists them.", "Wavevectors q are in the reciprocal axes of the conventional cell.", "The remaining notes are on the crystal's structure and ground state.", "The gap in r²SCAN is typically 20 to 30% too narrow, by our tests."], "caution": "Some of these results are doubtful; see the notes after them.", "structure": {"cell": {"a": 10.329, "b": 7.727, "c": 9.133}, "sites": [["Ca", "4a", 0.1144, 0.0027, 0], ["Ca", "4a", 0.1796, 0.4933, 0.0482], ["Ga", "4a", 0.094, 0.6853, 0.6717], ["Ga", "4a", 0.1166, 0.2838, 0.6729], ["Ga", "4a", 0.129, 0.6917, 0.3448], ["Ga", "4a", 0.1517, 0.2399, 0.3458], ["O", "4a", 0.0314, 0.4764, 0.6081], ["O", "4a", 0.0423, 0.2404, 0.8529], ["O", "4a", 0.047, 0.1729, 0.1944], ["O", "4a", 0.0921, 0.1338, 0.5157], ["O", "4a", 0.1798, 0.6578, 0.8443], ["O", "4a", 0.1974, 0.4706, 0.3193], ["O", "4a", 0.2058, 0.7455, 0.5223], ["O", "4a", 0.2037, 0.7946, 0.1789]], "relaxed_in": "r²SCAN", "starting_structure": "a measured one from the Crystallography Open Database"}, "values": {"conductivity_W_per_m_K": 1.4, "conductivity_by_axis_W_per_m_K": {"a": 1.3, "b": 1.3, "c": 1.6}, "isotopically_pure_conductivity_W_per_m_K": 1.4, "conductivity_in_100_nm_grains_W_per_m_K": 1.3, "conductivity_by_axis_within_one_100_nm_grain_W_per_m_K": {"a": 1.3, "b": 1.2, "c": 1.5}, "frequency_below_which_heat_is_carried_in_100_nm_grains_cm-1": {"50%": 49, "90%": 204}, "percent_of_heat_by_the_lowest_three_branches_in_100_nm_grains": 67, "lattice_thermal_diffusivity_mm2_per_s": 0.48, "isochoric_heat_capacity_MJ_per_m3_K": 2.94, "heat_carriers": {"median_free_path_nm": 9.3, "median_speed_km_per_s": 2.5, "median_lifetime_ps": 3.0, "percent_of_heat_capacity_that_carries_half_the_heat": 0.4}, "frequency_below_which_heat_is_carried_cm-1": {"50%": 44, "90%": 179}, "percent_of_heat_by_frequency_cm-1": {"0 to 50": 59, "50 to 100": 23, "100 to 150": 6, "150 to 200": 3, "200 to 250": 2, "250 to 300": 2, "300 to 350": 1, "over 350": 4}, "percent_of_heat_by_branch": {"1": 24, "2": 30, "3": 17, "4": 2, "5": 1, "6": 1, "7 to 168": 25}, "modes_that_carry_the_most_heat": [{"branch": 3, "at": "q = (0, 1/5, 0)", "equivalent_wavevectors": 2, "frequency_cm-1": 43, "speed_km_per_s": 4.5, "lifetime_ps": 6.5, "percent_of_heat": 6.2}, {"branch": 2, "at": "q = (0, 1/5, 1/5)", "equivalent_wavevectors": 4, "frequency_cm-1": 37, "speed_km_per_s": 3.1, "lifetime_ps": 6.7, "percent_of_heat": 4.8}, {"branch": 2, "at": "q = (0, 0, 1/5)", "equivalent_wavevectors": 2, "frequency_cm-1": 25, "speed_km_per_s": 3.2, "lifetime_ps": 12, "percent_of_heat": 4.5}, {"branch": 2, "at": "q = (1/3, 1/5, 0)", "equivalent_wavevectors": 4, "frequency_cm-1": 43, "speed_km_per_s": 2.9, "lifetime_ps": 5.5, "percent_of_heat": 4.3}, {"branch": 2, "at": "q = (1/3, 1/5, 1/5)", "equivalent_wavevectors": 8, "frequency_cm-1": 50, "speed_km_per_s": 2.9, "lifetime_ps": 3.3, "percent_of_heat": 4.2}, {"branch": 1, "at": "q = (0, 0, 1/5)", "equivalent_wavevectors": 2, "frequency_cm-1": 19, "speed_km_per_s": 2.5, "lifetime_ps": 18, "percent_of_heat": 4.2}, {"branch": 1, "at": "q = (0, 1/5, 1/5)", "equivalent_wavevectors": 4, "frequency_cm-1": 34, "speed_km_per_s": 2.9, "lifetime_ps": 5.9, "percent_of_heat": 3.8}, {"branch": 2, "at": "q = (0, 1/5, 0)", "equivalent_wavevectors": 2, "frequency_cm-1": 24, "speed_km_per_s": 2.7, "lifetime_ps": 9.9, "percent_of_heat": 3.4}], "heat_capacity_weighted_anharmonic_linewidth_percent_of_frequency": 5.5, "cubic_forces_at_classical_thermal_displacements_percent_of_harmonic": 24, "four_phonon_percent_of_heat_carrying_phonons_scattering": 24, "tunnelling_percent_of_conductivity": 59}, "ground_state": {"method": "r²SCAN", "program": "dft", "energy_above_hull_meV_per_atom": 0, "magnetic_order": "none"}, "notes_on_the_results": {"notes": ["The conductivity would be 14% higher without four-phonon scattering, and unchanged in the relaxation-time approximation.", "Our own correction for the longest sound waves, which phono3py's mesh samples poorly, gives 8% of the conductivity.", "The grains' walls are taken to scatter every phonon. The conductivity in grains includes 0.83 W/(m K) of tunnelling, which was calculated again with the walls' scattering added to the modes' widths. The values by axis within one grain include tunnelling.", "Tunnelling isn't calculated again for the mean values without four-phonon scattering and with one isotope of each element, but is held at 0.83 W/(m K).", "By the fitted force constants, the lowest optical mode at Γ is 57 cm⁻¹, with 55% of its kinetic energy on Ga (16% on Ga2 and 16% on Ga4), 29% on O and 17% on Ca (12% on Ca2); and the lowest mode of the waves that double the cell, at q = (1/2, 0, 0), is 42 cm⁻¹, moving the atoms mostly along b, with 58% of its kinetic energy on Ga (16% on Ga2 and 14% on Ga4), 28% on O and 14% on Ca. A mode can be low because its atoms are heavy, so these shares needn't show which atom is held most loosely.", "At 600 K its phonons are strongly damped. Heat then also shifts their frequencies, which is left out, and can change the value by a third or more.", "A separate calculation of its harmonic spectrum, by frozen waves, found no imaginary mode at its own wavevectors."]}, "run_times": {"this_property": ["Drawing of randomly displaced supercells: 9 s on 4 vCPUs (Intel Xeon).", "r²SCAN single point, 74 runs: from 11 s (224 atoms, 1 k-point) to 92 s (280 atoms, 4 k-points) on 16 vCPUs (AMD EPYC), summing to 40 min.", "r²SCAN DFPT permittivity and Born charges with their ground state (56 atoms, 3×3×3 k-mesh, further k-points of its own for the field's response): 88 s on 16 vCPUs (AMD EPYC).", "phono3py and FourPhonon, phonon Boltzmann transport with three-phonon scattering and randomly sampled four-phonon processes, after a fit of force constants to given forces (56 atoms, 75 three-phonon q-points): 20 min on 32 vCPUs (AMD EPYC).", "Together these used 22 vCPU-hours."]}}